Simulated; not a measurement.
{"formula": "Sr2Mg2Al15", "space_group": "R-3m", "property": "electric field gradients and quadrupole couplings", "method": {"name": "r²SCAN", "program": "dft", "known_error": "In our tests on 74 crystals, 83 quadrupole couplings of various elements lay typically 10% from the measured ones, and within 25% four times in five, though small ones can be far off."}, "notes": ["The gradients are for atoms at rest. Vzz is the tensor's principal value of largest size. A coupling is the size of eQVzz/h, for the isotope's tabulated quadrupole moment Q (Stone, IAEA, INDC(NDS)-0833, 2021). A site's number counts its element's sites in the structure's order."], "caution": "Some of these results are doubtful; see the notes after them.", "structure": {"cell": {"a": 9.546, "c": 14.017}, "sites": [["Sr", "6c", 0, 0, 0.3464], ["Mg", "6c", 0, 0, 0.1023], ["Al", "9d", 0.5, 0, 0.5], ["Al", "18f", 0.29, 0, 0], ["Al", "18h", 0.1655, 0.8345, 0.4859]], "relaxed_in": "r²SCAN", "starting_structure": "a calculated one from the Alexandria database"}, "values": {"sites": {"Sr": {"Vzz_1e21_V_per_m2": 1.21, "asymmetry": 0.0, "isotope": "87Sr", "quadrupole_coupling_size_MHz": 8.89, "highest_NQR_line_MHz": 1.48}, "Mg": {"Vzz_1e21_V_per_m2": 0.16, "asymmetry": 0.0, "isotope": "25Mg", "quadrupole_coupling_size_MHz": 0.779, "highest_NQR_line_MHz": 0.234}, "Al1": {"Vzz_1e21_V_per_m2": 0.77, "asymmetry": 0.01, "Vzz_axis": "at 44° to its shortest bond (to Al)", "isotope": "27Al", "quadrupole_coupling_size_MHz": 2.72, "highest_NQR_line_MHz": 0.816}, "Al2": {"Vzz_1e21_V_per_m2": -0.68, "asymmetry": 0.53, "Vzz_axis": "at 33° to its shortest bond (to Al)", "isotope": "27Al", "quadrupole_coupling_size_MHz": 2.4, "highest_NQR_line_MHz": 0.687}, "Al3": {"Vzz_1e21_V_per_m2": 1.12, "asymmetry": 0.88, "Vzz_axis": "at 78° to its shortest bond (to Al)", "isotope": "27Al", "quadrupole_coupling_size_MHz": 3.96, "highest_NQR_line_MHz": 1.07}}}, "ground_state": {"method": "r²SCAN", "program": "dft", "energy_above_hull_meV_per_atom": 27, "magnetic_order": "none"}, "notes_on_the_results": {"notes": ["By Löwdin's projections, Al1's p orbital along the axis of Vzz holds 0.73 electrons, and the two across it 0.80 each on average; Al2's p orbital along the axis of Vzz holds 0.71 electrons, and the two across it 0.75 each on average; Al3's p orbital along the axis of Vzz holds 0.67 electrons, and the two across it 0.75 each on average. These counts move charge from anions to cations, so they compare only between sites with like neighbours, and to about 0.03 electron. In our tests an imbalance of under 0.2 electron followed the gradient poorly.", "At Sr and Mg, a coarser mesh of k-points may change the gradient by up to a quarter, or by 0.04 × 10²¹ V/m² where it is small.", "Where the asymmetry is near 1, Vzz's sign and axis say little."]}, "run_times": {"this_property": ["r²SCAN single point with electric field gradients, 2 runs (19 atoms): 8 s (7×7×7 k-mesh) and 14 s (9×9×9 k-mesh) on 16 vCPUs (AMD EPYC).", "r²SCAN single point (19 atoms, 7×7×7 k-mesh): 12 s on 16 vCPUs (AMD EPYC).", "Together these used 9.1 vCPU-minutes."]}}